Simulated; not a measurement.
{"formula": "CdO", "space_group": "Fm-3m", "property": "Seebeck coefficient against doping and temperature", "of": {"carriers": "electrons"}, "method": {"name": "Boltzmann equation at a constant relaxation time, on HSE06's bands with spin–orbit coupling, as our own script fitted them to its levels and r²SCAN's", "program": "The DFT code and BoltzTraP2 26.3.1", "known_error": "In our tests on five undoped semimetals at 300 K, it had the wrong sign in two, and missed the measured coefficients by 8 to 79 μV/K, while it gave another, Fe₂VAl, a false gap of about 1 eV. In our tests on 16 doped crystals with gaps under 1 eV in r²SCAN, it missed 66 measured coefficients by 20 μV/K in the median, and nine in ten by under 70."}, "notes": ["BoltzTraP2 interpolated the bands from 327 k-points that symmetry leaves distinct, and misses further points near the edges by about 1 meV.", "Each mass is that of one parabolic band with as many electrons and the same conductivity or Seebeck coefficient. Those are of the electrons alone, and count the undoped crystal's own among them.", "While one sign of carrier conducts, the coefficient depends on how the relaxation time changes with energy, and not on its length. The second set of values has scattering in proportion to the density of states, which in doped crystals missed measurements by more, nearly always falling short, and sometimes had the wrong sign.", "The highest power factor is sought among the dopings of 10¹⁷ to 10²¹ per cm³ that give the coefficient the carriers' own sign, and leave the Fermi level within 0.5 eV of the gap.", "Doping only moves the Fermi level in the static crystal's bands, which is crude at 10²¹ per cm³. Phonon drag and polarons are left out, and whether the crystal can be so doped or so heated isn't calculated.", "The remaining notes are on the crystal's structure and ground state.", "The gap of an oxide of Zn, Cd, In or tetravalent Sn in r²SCAN is often half the real one."], "caution": "Some of these results are doubtful; see the notes after them.", "structure": {"cell": {"a": 4.706}, "sites": [["Cd", "4a", 0, 0, 0], ["O", "4b", 0.5, 0.5, 0.5]], "relaxed_in": "r²SCAN", "starting_structure": "a measured one from the Crystallography Open Database"}, "values": {"net_doping_per_cm3": [1e+18, 1e+19, 1e+20, 1e+21], "seebeck_coefficient_microvolt_per_K": {"300 K": [-266, -101, -26, null], "600 K": [-355, -171, -51, null], "900 K": [-346, -218, -75, null]}, "seebeck_coefficient_with_scattering_by_density_of_states_microvolt_per_K": {"300 K": [-218, -68, -12, null], "600 K": [-304, -126, -25, null], "900 K": [-340, -169, -40, null]}, "conductivity_over_relaxation_time_1e18_per_ohm_m_s": {"300 K": [0.16, 1.6, 13, null], "600 K": [0.16, 1.5, 13, null], "900 K": [0.19, 1.5, 13, null]}, "undoped_seebeck_coefficient_microvolt_per_K": {"600 K": -394, "900 K": -227}, "undoped_seebeck_coefficient_with_scattering_by_density_of_states_microvolt_per_K": {"600 K": -661, "900 K": -414}, "undoped_conductivity_over_relaxation_time_1e18_per_ohm_m_s": {"600 K": 0.0029, "900 K": 0.091}, "undoped_carriers_of_each_sign_per_cm3": {"600 K": 1.5e+16, "900 K": 5e+17}, "fermi_level_above_the_conduction_band_bottom_eV": {"300 K": [-0.01, 0.09, 0.41, null], "600 K": [-0.08, 0.07, 0.41, null], "900 K": [-0.16, 0.03, 0.4, null]}, "conductivity_mass_in_electron_masses": {"300 K": [0.17, 0.18, 0.21, null], "600 K": [0.18, 0.18, 0.21, null], "900 K": [0.19, 0.19, 0.22, null]}, "seebeck_mass_in_electron_masses": {"300 K": [0.17, 0.17, 0.19, null], "600 K": [0.17, 0.17, 0.19, null], "900 K": [0.17, 0.17, 0.19, null]}, "highest_power_factor_over_relaxation_time_1e10_W_per_m_K2_s": {"300 K": 1.7, "600 K": 4.6, "900 K": 8.4}, "doping_at_that_power_factor_per_cm3": {"300 K": 6e+18, "600 K": 2e+19, "900 K": 3e+19}, "seebeck_coefficient_at_that_power_factor_microvolt_per_K": {"300 K": -131, "600 K": -132, "900 K": -132}, "gap_of_these_bands_eV": 0.88}, "ground_state": {"method": "r²SCAN", "program": "dft", "energy_above_hull_meV_per_atom": 0, "magnetic_order": "none"}, "notes_on_the_results": {"notes": ["The bands are r²SCAN's, corrected by a fit to HSE06's own levels at 68 k-points. Near the edges the fit misses a point that is left out of it by about 2 meV, on average.", "The bands have a gap of 0.88 eV, against a gap of 0.08 eV in r²SCAN with spin–orbit coupling.", "Within 0.3 eV of their bottom, the conduction bands have minima at Γ (one valley).", "The undoped crystal's own electrons and holes change the coefficient by 10 μV/K or more up to 10¹⁸ per cm³ at 900 K, and the second set's often at heavier doping and lower temperature too. Those values hang on the gap, and on giving electrons and holes the same relaxation time.", "The undoped values hang on the gap, and the coefficient above all on the assumption that electrons and holes have the same relaxation time. At 600 K they hold only for a perfect crystal, since a real one's defects can outnumber so few carriers. At 600 K the coefficient can be tens of μV/K off, since the sums count no state over 18 kT from the Fermi level. At 300 K the gap is too wide for the sums to give them.", "A null Seebeck coefficient at one doping is where the Fermi level would lie over 0.5 eV beyond the gap, which wasn't calculated.", "The remaining notes are on the crystal's structure and ground state.", "Learned potentials relaxed some other structures of this formula and put them higher, and DFT didn't calculate them, so one may still be lower."]}, "run_times": {"this_property": ["r²SCAN+SOC single point with band energies, 7 runs (2 atoms, 2,000 k-points): from 5 s (bands at 35 k-points) to 13 s (bands at 130 k-points) on 4 vCPUs, summing to 65 s.", "Gaussian-process model of a hybrid's correction to the bands, 3 runs: 2 s each on 4 vCPUs (Intel Xeon), summing to 6 s.", "HSE06+SOC single point with band energies, 2 runs (2 atoms, 7×7×7 k-mesh, light settings): 46 s (bands at 20 k-points) and 75 s (bands at 28 k-points) on 16 vCPUs (AMD EPYC).", "BoltzTraP2, band interpolation and Boltzmann transport (2 atoms, 3 bands, 327 irreducible k-points): 37 s on 4 vCPUs (Intel Xeon).", "BoltzTraP2, band interpolation and search for valleys (2 atoms, 3 bands, 327 irreducible k-points): 44 s on 4 vCPUs (Intel Xeon).", "Together these used 42 vCPU-minutes."]}}